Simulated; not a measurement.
{"formula": "SrAgVTe3", "space_group": "P2_1/m", "property": "electric field gradients and quadrupole couplings", "method": {"name": "r²SCAN+rVV10", "program": "dft", "known_error": "In our tests on 74 crystals, none a known magnet or with a U, 83 quadrupole couplings lay typically 10% from the measured ones, but small ones can be far off, and in four salts with nearly degenerate d orbitals Fe's Mössbauer splittings were mostly 1.6 to 3 times too large."}, "notes": ["The gradients are for atoms at rest. Vzz is the tensor's principal value of largest size. A coupling is the size of eQVzz/h, for the isotope's tabulated quadrupole moment Q (Stone, IAEA, INDC(NDS)-0833, 2021). A site's number counts its element's sites in the structure's order.", "Spin–orbit coupling is left out, which can move the gradients at and beside Te. In our tests it moved some heavy elements' by next to nothing, and Bi's in Bi₂Se₃ by over half.", "The gradients are those of the magnetic state, whose order, uneven filling of the orbitals or slight distortion can give a site a gradient or an asymmetry that the structure's symmetry forbids. Where it makes a site's atoms differ, the largest is given. An NQR line leaves out the hyperfine field of that order, which would split it.", "The remaining notes are on the crystal's structure and ground state.", "r²SCAN+rVV10 can give a metal moments that are too large, or that the real one lacks, and can choose the wrong order."], "caution": "Some of these results are doubtful; see the notes after them.", "structure": {"cell": {"a": 8.164, "b": 4.245, "c": 9.841, "beta": 105.72}, "sites": [["Ag", "2e", 0.081, 0.25, 0.0904], ["Sr", "2e", 0.2172, 0.25, 0.7617], ["V", "2e", 0.6804, 0.25, 0.6654], ["Te", "2e", 0.1034, 0.25, 0.3732], ["Te", "2e", 0.5557, 0.25, 0.3675], ["Te", "2e", 0.7132, 0.25, 0.9573]], "relaxed_in": "r²SCAN+rVV10", "starting_structure": "a calculated one from the Open Quantum Materials Database"}, "values": {"sites": {"Ag": {"Vzz_1e21_V_per_m2": 1.43, "asymmetry": 0.89}, "Sr": {"Vzz_1e21_V_per_m2": -2.57, "asymmetry": 0.85, "isotope": "87Sr", "quadrupole_coupling_size_MHz": 19.0, "highest_NQR_line_MHz": 2.97}, "V": {"Vzz_1e21_V_per_m2": 1.51, "asymmetry": 0.57, "Vzz_axis": "towards a neighbouring Te", "isotope": "51V", "quadrupole_coupling_size_MHz": 1.9, "highest_NQR_line_MHz": 0.393}, "Te1": {"Vzz_1e21_V_per_m2": 11.0, "asymmetry": 0.61}, "Te2": {"Vzz_1e21_V_per_m2": -5.8, "asymmetry": 0.01}, "Te3": {"Vzz_1e21_V_per_m2": 18.1, "asymmetry": 0.68}}}, "ground_state": {"method": "r²SCAN+rVV10", "program": "dft", "energy_above_hull_meV_per_atom": 82, "magnetic_order": "ferromagnetic"}, "notes_on_the_results": {"notes": ["By Löwdin's projections, V's d orbitals hold 3.78 electrons, and dxy + dx²−y² − (dxz + dyz)/2 − dz² is +0.11, with z along the axis of Vzz. These counts move charge from anions to cations, so they compare only between sites with like neighbours, and to about 0.03 electron. A positive imbalance makes Vzz more positive, but uneven p orbitals, which aren't counted, often outweigh it.", "At Ag, Sr, Te1, Te2 and Te3, a coarser mesh of k-points may change the gradient by up to a quarter, or by 0.04 × 10²¹ V/m² where it is small.", "Where the asymmetry is near 1, Vzz's sign and axis say little."]}, "run_times": {"this_property": ["r²SCAN+rVV10 single point with electric field gradients, 2 runs (12 atoms, spin-polarised): 77 s (280 k-points) and 1.7 min (600 k-points) on 16 vCPUs (AMD EPYC).", "r²SCAN+rVV10 single point (12 atoms, 280 k-points, spin-polarised): 73 s on 16 vCPUs (AMD EPYC).", "Together these used 67 vCPU-minutes."]}}